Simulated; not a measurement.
{"title": "A matched pair for the selective deposition of TiN: TiI₄, with no inhibitor, on TiN(100) and on SiO₂", "precursor": "TiI₄ [titanium tetraiodide]", "series": ["Selective deposition: TiI₄ [titanium tetraiodide], with no inhibitor, on two surfaces. The first is each member in turn, and the second is amorphous SiO₂ with 4.1 OH per nm²", "Selective deposition: each precursor, with no inhibitor, on two surfaces. The first is bare TiN(100), and the second is amorphous SiO₂ with 4.1 OH per nm²"], "method": "Plane-wave PAW DFT, on periodic slabs. Learned potentials quenched any glass and proposed the poses and paths, and r²SCAN+rVV10 refined the lowest, so it gives the structures, bond lengths and charges. The other functionals' energies are single points on those structures, with hybrids only where the slab has a gap. A lower pose or path may exist, and only a few sorts of first reaction were searched.", "known_errors": "Such calculations failed our test of whether they predict a measured selectivity. A kinetic rule, which we fixed beforehand, turned their energies into a call of growth on one surface, on the other, or with no selectivity. It was right for 22 of 50 published cases (44%), where always saying “no selectivity” is right for 25. Of the 25 selective cases it got 6 and had 3 backwards, and it called 9 of the other 25 selective. Where all the functionals agreed it was right for 19 of 38. On 24 further cases it got 11, as does that same guess. This tests the slabs, the energies and that rule together, and says nothing of any one energy's accuracy. The simpler comparisons of rates that are given here weren't tested themselves, and neither they nor the methods' agreement should be read as a forecast of whether or where a film grows. Each surface is one small, ideal patch, which is taken to stay as it is. A rate is that of the most reactive site that was found, however scarce, so a face with few such sites can seem as reactive as one with many. Steps, grain boundaries, dirt, later reactions, the precursor's decomposition in the gas and the growth of nuclei are left out, so a ratio of first steps' rates isn't a film's selectivity. This method's transition states missed our check against measurements: r²SCAN+rVV10 put 18 of 19, mostly of small molecules on silicon and metals, lower against the gas than experiments do, and was off by 0.38 eV on average (76% of their mean size, or 3.7 decades in a rate at 250 °C), and rev-vdW-DF2 by 0.30 eV (59%). A second check judged r²SCAN+rVV10's mean errors by pass marks that we fixed beforehand. Its measurements are mostly of small molecules, and its desorptions mostly of weakly bound ones, near 200 K. The 55 free-energy barriers to desorption from metals were 22% off, mostly too high, which passes, but is no better than guessing one value for all (rev-vdW-DF2 was 30% off, mostly too low, and misses). Without Au and Ag r²SCAN+rVV10's error is 32%, which would miss. The 31 on bare oxides and graphite were 18% off, which passes (rev-vdW-DF2 was 29% off, and misses). The 20 prefactors of desorption were 1.5 decades off, mostly too high, which only just passes, but is no better than guessing one value for all. The 16 free-energy barriers to a first reaction on metals were 26% off, mostly too low, which misses (rev-vdW-DF2 was 26% off, mostly too low, and misses). The 14 free-energy barriers to a layer's decomposition on metals were 51% off, mostly too high, which misses, and is no better than guessing one value for all (rev-vdW-DF2 was 50% off, and misses). The worst was four times too high, in a perfect layer that left its fragments no free site, and 3 more layers gave no value. The 10 chances that a precursor reacts at a collision were 4.2 decades off, too high in 8, which misses, and is no better than guessing one value for all (rev-vdW-DF2 was 4.0 decades off, too high in 8, and misses). About half of those references are our estimates from the dose that saturates a face, whereas the calculation is for its best site. The 12 chances that H₂ or CH₄ reacts at a collision with a metal were 1.6 decades off, too high in 12, which passes (rev-vdW-DF2 was 1.0 decades off, too high in 10, and passes). The 43 full layers' densities were 27% off, which misses. On metals the outcome was right for 42 of 43 molecules that react on heating, and 18 of 27 that leave whole, which misses. Another 5 of its slowest cases hadn't ended. No rate was checked for a precursor of Mo, Ru or Hf, on a native oxide, or for any precursor on a layer. The SiO₂ slab isn't in its lowest form. The values here count from the slab as it was prepared, unless they say otherwise.", "definitions": "Energies are electronic ones, in eV, with no zero-point term. A binding energy, a top and a reaction energy count from the surface and the molecule apart, and are negative where they lie lower. A reaction's top is its highest saddle, or what stands in for one, and its products may lie higher still. Its barrier is that top above the whole molecule's bound state, as it's given. No barrier was searched between that state and the gas or a path's start, so the desorption barrier is taken as the binding's size. A reaction's values are those of the site where its path was followed, and its product may lie lower at another. A table of the fastest reaction's rates takes each method's own fastest at each temperature. A star marks what is bound to the surface, and ·H a molecule or ligand that has taken up a hydrogen.", "rates": {"about": "Rates are by transition-state theory, from each named method's energies on r²SCAN+rVV10's structures, with a value for each temperature. The spread is the range of the methods' logarithms. rev-vdW-DF2 and optB88-vdW are close kin, so their agreement shows little. Gases are ideal, with their translation, rigid rotation, symmetry number and spin. Calculated vibrations are r²SCAN+rVV10's harmonic ones, of the whole molecule and of the surface's light atoms that it engages. A small imaginary one counts as real, and any under 50 cm⁻¹ is raised to that. Every site is taken to cover 0.2 nm², to match the calculated one, to ignore its neighbours and to trap each molecule that strikes it while it's empty. Desorption follows from that by detailed balance. “At once” marks a constant over kT/h, about 10¹³ s⁻¹, where this theory fails and no spread is given. A reaction's rate is how fast an unreacted site is converted for good, if that were its only reaction. A product can fall back until its by-product leaves, or until a further step uses it up, which is assumed to take a second. Only the time that a site spends unreacted is counted, so a rate can exceed that step's. The rate includes the wait for a molecule, so it can't exceed the collisions, and methods that all reach that limit may still differ on the barrier. Tunnelling, other conformers and a weakly bound molecule's free gliding are left out, so the spread isn't the whole error. These are single steps on an ideal face, and not rates of growth.", "celsius": [250, 400, 550], "pressures_Pa": {"precursor": 10}}, "surfaces": {"TiN(100)": {"is": "bare TiN(100)", "work_function_eV": {"r²SCAN+rVV10": 2.79}}, "SiO₂": {"is": "amorphous SiO₂ with 4.1 OH per nm²", "note": "This is one patch of 1.5 nm² of one glass, whose sites differ from each other and from other patches'. It has strained small rings, and hollows about 5 Å deep.", "slab's_band_edges_from_the_vacuum_eV": {"r²SCAN+rVV10": {"highest_filled": -8.15, "lowest_empty": -1.93}, "HSE06-D3(BJ)": {"highest_filled": -9.09, "lowest_empty": -1.75}}}}, "precursor_on_the_clean_surfaces": {"TiN(100)": {"cell": "1.16 nm², 104 atoms before the gas, 3×3 k-points and 510 eV", "whole_molecule": {"held_by": "1 bond between its Ti and the face's N and 4 bonds between its I and the face's Ti", "shortest_distances_Å": {"its Ti to the face's N": 1.98, "its I to the face's Ti": 2.88}, "its_most_stretched_bond": "Ti–I, by 10%", "bader_charge_of_the_bound_molecule_e": -0.89, "binding_energy_eV": {"r²SCAN+rVV10": -4.49, "rev-vdW-DF2": -3.84, "optB88-vdW": -4.01, "spread": "0.65 eV (14%)"}, "vibrations": "calculated", "desorption": {"log10_prefactor_per_second_at_400_C": 18.1, "log10_rate_constant_per_second": {"r²SCAN+rVV10": [-23.8, -14.4, -8.5], "rev-vdW-DF2": [-17.6, -9.6, -4.5], "optB88-vdW": [-19.1, -10.8, -5.6], "spread": [6.2, 4.8, 4.0]}}}, "fastest_reaction_by_r²SCAN+rVV10_at_400_C": {"equation": "TiI₄ → TiI₃* + I*", "doubts": ["Some of these results are doubtful; see the notes after them."], "sort": "scission of its Ti–I bond", "lengths_at_its_top_Å": {"Ti–I, parting": 4.3}, "bader_charge_of_the_gas's_atoms_at_its_end_e": -0.94, "barrier_eV": {"r²SCAN+rVV10": 0.75, "rev-vdW-DF2": 0.74, "optB88-vdW": 0.71, "spread": "0.04 eV (5%)"}, "top_eV": {"r²SCAN+rVV10": -3.74, "rev-vdW-DF2": -3.1, "optB88-vdW": -3.3, "spread": "0.64 eV (17%)"}, "reaction_energy_eV": {"r²SCAN+rVV10": -3.81, "rev-vdW-DF2": -3.14, "optB88-vdW": -3.34, "spread": "0.67 eV (18%)"}, "vibrations": "calculated", "log10_prefactor_per_second_at_400_C": 13.1, "notes_on_the_results": {"doubts": ["By r²SCAN+rVV10 at 400 °C its product mostly falls back, so its rate rests on the assumed further step, and would be higher if that is quicker."]}}, "log10_rate_of_the_fastest_reaction_per_site_per_second": {"r²SCAN+rVV10": [-5.7, -4.3, -3.3], "rev-vdW-DF2": [-6.0, -4.4, -3.5], "optB88-vdW": [-5.6, -4.2, -3.2], "spread": [0.4, 0.2, 0.3]}}, "SiO₂": {"cell": "1.45 nm², 101 atoms before the gas, 1×1 k-points and 540 eV", "whole_molecule": {"held_by": "2 bonds between its Ti and the face's O and 1 hydrogen bond between its I and the face's H", "shortest_distances_Å": {"its Ti to the face's O": 2.2, "its I to the face's H": 2.68}, "its_most_stretched_bond": "Ti–I, by 7%", "bader_charge_of_the_bound_molecule_e": -0.02, "binding_energy_eV": {"r²SCAN+rVV10": -0.78, "rev-vdW-DF2": -0.57, "optB88-vdW": -0.82, "HSE06-D3(BJ)": -1.07, "ωB97M-V": -0.9, "spread": "0.50 eV (64%)"}, "vibrations": "calculated", "desorption": {"log10_prefactor_per_second_at_400_C": 18.0, "log10_rate_constant_per_second": {"r²SCAN+rVV10": [11.6, 13.0, "at once"], "rev-vdW-DF2": ["at once", "at once", "at once"], "optB88-vdW": [11.1, 12.7, "at once"], "HSE06-D3(BJ)": [8.8, 10.9, 12.1], "ωB97M-V": [10.4, 12.1, 13.2]}}}, "fastest_reaction_by_r²SCAN+rVV10_at_400_C": {"equation": "O–H* + TiI₄ → O–TiI₃* + HI", "sort": "exchange of its I with the face's O–H", "lengths_at_its_top_Å": {"O–H, parting": 1.11, "H–I, forming": 2.01, "Ti–O, forming": 1.94}, "barrier_eV": {"r²SCAN+rVV10": 0.43, "rev-vdW-DF2": 0.28, "optB88-vdW": 0.31, "HSE06-D3(BJ)": 0.44, "ωB97M-V": 0.6, "spread": "0.32 eV (74%)"}, "top_eV": {"r²SCAN+rVV10": -0.35, "rev-vdW-DF2": -0.28, "optB88-vdW": -0.51, "HSE06-D3(BJ)": -0.63, "ωB97M-V": -0.3, "spread": "0.35 eV (100%)"}, "reaction_energy_with_the_by_product_in_the_gas_eV": {"r²SCAN+rVV10": -0.48, "rev-vdW-DF2": -0.46, "optB88-vdW": -0.64, "HSE06-D3(BJ)": -0.74, "ωB97M-V": -0.68, "spread": "0.28 eV (58%)"}, "desorption_barrier_of_the_by_product_eV": {"r²SCAN+rVV10": 0.24, "rev-vdW-DF2": 0.22, "optB88-vdW": 0.32, "HSE06-D3(BJ)": 0.34, "ωB97M-V": 0.26, "spread": "0.12 eV (50%)"}, "vibrations": "calculated", "log10_prefactor_per_second_at_400_C": 12.3, "notes_on_the_results": {"doubts": ["A path with a saddle 0.10 eV lower was passed over, for its poorer product or its other stages."]}}, "log10_rate_of_the_fastest_reaction_per_site_per_second": {"r²SCAN+rVV10": [1.4, 0.6, 0.2], "rev-vdW-DF2": [0.8, 0.1, -0.2], "optB88-vdW": [2.9, 1.8, 1.2], "HSE06-D3(BJ)": [3.8, 2.7, 1.9], "ωB97M-V": [0.9, 0.2, -0.1], "spread": [3.0, 2.6, 2.1]}}}, "comparison": {"about": "These are calculated steps on ideal slabs, and no forecast of whether or where a film grows, even where the methods agree. A rule that we built on such steps called 22 of 50 published cases of selective deposition rightly (44%), where always saying “no selectivity” gets 25. What follows comes from the same states as the rates above. The precursor's uptake is how often an empty site gains it for at least a second. Where the bound molecule stays that long, every collision is assumed to count, less any that a calculated saddle before that state turns back. Otherwise it's the collisions times the chance of its likeliest reaction that leaves its central atom there. It has a range where a product can fall back or carry that atom off, or where the whole molecule, if it ignored its neighbours, would fill most sites but leaves within a second, as the further step that uses that state up takes a second or no time. Where r²SCAN+rVV10 has a by-product leave within that second, its calculated exit is the further step, and gives no range.", "log10_of_the_precursor's_uptake_on_TiN(100)_over_that_on_SiO₂": {"r²SCAN+rVV10": [2.6, 3.3, 3.7], "rev-vdW-DF2": [3.2, 3.8, 4.1], "optB88-vdW": [1.1, 2.1, 2.7], "spread": [2.1, 1.7, 1.4]}, "at_400_C": "By r²SCAN+rVV10, on TiN(100) the precursor binds by 4.5 eV and stays, and is assumed to be taken up at every collision, which is an upper limit, as any barrier on its way in is left out. On SiO₂ the precursor is taken up by reacting (O–H* + TiI₄ → O–TiI₃* + HI), at about 10^1 s⁻¹. On SiO₂ that reaction may have an easier way than the one that is given, so the rate may be too low. Its calculated uptake is at least tenfold faster on TiN(100) by all 3 methods. It's over 1 s⁻¹ on both by all 3 methods."}, "run_times": {"about": "Measured hours of all the calculations that this pair draws on, most of which other records share. A card is a GPU.", "programs": ["dft", "dft", "PET-MAD-S 1.6.0", "simple-dftd3 1.7"], "r²SCAN+rVV10": {"core_hours": 307.14}, "rev-vdW-DF2": {"core_hours": 18.48}, "optB88-vdW": {"core_hours": 16.34}, "HSE06-D3(BJ)": {"core_hours": 16.3}, "ωB97M-V": {"core_hours": 14.75, "card_hours": 0.01}, "searches, and other runs": {"core_hours": 56.03, "card_hours": 0.04}}}